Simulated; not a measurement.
{"material": "amorphous Ga₂Zn₂O₅ on monolayer MoS₂", "family": "amorphous insulators on monolayer channels", "design": {"channel": "MoS2", "host": "Ga", "guest": "Zn", "share": 0.5, "nitrogen": 0}, "what": "one cell of amorphous Ga₂Zn₂O₅", "formula": "Ga30Zn30O75", "method": "Quenched from the melt with the learned potential PET-MAD, which also gave the vibrations, and relaxed with its cell in r²SCAN (our DFT code). The gap with vibrations is from one snapshot, so its difference from the gap at rest is noisy. A gap is at Γ. It passes over one filled level for every 20 anions, and up to as many empty ones that are spread over fewer than ten atoms. The optical permittivity is from r²SCAN in VASP.", "check_against_measurements": {"summary": "This method failed its check, against 20 barriers for holes by photoemission on MoS₂ and WS₂ of one or more layers. A change of insulator was 1.31 eV off (root mean square), where 0.5 was allowed and predicting no change gives 1.28. The values were 1.0 eV off, and the worst, one each of TiO₂ and ZnO, 2.5 eV. Three changes of channel on silica were 0.95 eV off, against 0.57. Six conduction edges by internal photoemission were from 0.4 eV too low to 1.4 eV too high. These figures are from before hydrogen was tethered to the anions in the melt. The channel's gap, which the barrier for electrons subtracts, is unchecked, as are the density, the permittivity and the bonds.", "properties": {}}, "caveats": ["By our own rule, a cell is partly crystallised if its cations' strongest Bragg peak is over half a perfect crystal's. Glassy ones have 0.15 to 0.4 of it, and some lie between.", "The hybrid's gaps of these glasses can miss those of real films by about 2 eV either way. Silica's is 9.9 eV against a measured 8.9 (Afanas'ev and Stesmans, 2000)."], "quench_ps": 15.3, "partly_crystallised": false, "density_g_cm3": 5.167, "optical_permittivity_zz": 3.742, "gap_ev": {"r2scan": 1.855, "hse06": 3.064, "dielectric_dependent_pbe0": 3.962, "dielectric_dependent_pbe0_with_vibrations": 3.823}, "cations": {"Ga": {"anions_around": 4.133, "median_bond_angstrom": 1.854}, "Zn": {"anions_around": 4.133, "median_bond_angstrom": 1.998}}, "largest_force_left_ev_angstrom": 0.026, "structure_from_learned_potential": {"lattice_angstrom": [[11.924, 0.0, 0.0], [0.0, 11.924, 0.0], [0.0, 0.0, 11.924]], "sites_fractional": [["Zn", 0.7907, 0.1165, 0.3313], ["O", 0.983, 0.9786, 0.0586], ["O", 0.3518, 0.8465, 0.5723], ["Zn", 0.1219, 0.8486, 0.1763], ["Ga", 0.6541, 0.2112, 0.7248], ["O", 0.2063, 0.0246, 0.6019], ["O", 0.8538, 0.3926, 0.0273], ["O", 0.9507, 0.6002, 0.9708], ["O", 0.431, 0.7251, 0.3235], ["O", 0.4519, 0.2068, 0.966], ["Zn", 0.3681, 0.9608, 0.1029], ["O", 0.2712, 0.5232, 0.3492], ["Zn", 0.6412, 0.7712, 0.0784], ["Ga", 0.8357, 0.9848, 0.1037], ["Ga", 0.7118, 0.8628, 0.3287], ["O", 0.4033, 0.504, 0.5789], ["Zn", 0.8236, 0.3028, 0.5215], ["Zn", 0.0899, 0.8675, 0.8576], ["Zn", 0.2417, 0.3305, 0.9653], ["O", 0.4914, 0.0315, 0.614], ["Zn", 0.0206, 0.2329, 0.3157], ["Zn", 0.2218, 0.3948, 0.2443], ["O", 0.8796, 0.2172, 0.4028], ["O", 0.4953, 0.839, 0.0592], ["Zn", 0.1047, 0.6536, 0.6824], ["Ga", 0.2017, 0.8696, 0.6088], ["O", 0.4962, 0.4989, 0.9411], ["Ga", 0.0954, 0.0815, 0.0853], ["Zn", 0.5021, 0.0378, 0.3072], ["O", 0.7863, 0.2595, 0.7979], ["Ga", 0.3017, 0.657, 0.2727], ["O", 0.2137, 0.563, 0.9112], ["O", 0.1843, 0.4158, 0.5937], ["O", 0.5851, 0.9237, 0.3981], ["O", 0.9148, 0.4036, 0.6143], ["Ga", 0.0255, 0.1451, 0.7892], ["O", 0.0356, 0.5241, 0.7663], ["Zn", 0.9738, 0.7626, 0.0234], ["O", 0.2004, 0.1632, 0.9973], ["O", 0.9417, 0.18, 0.9179], ["O", 0.5156, 0.9053, 0.8053], ["Ga", 0.1211, 0.7245, 0.4259], ["O", 0.5912, 0.5868, 0.4239], ["O", 0.1994, 0.7694, 0.3017], ["O", 0.4757, 0.3241, 0.4135], ["O", 0.6357, 0.3372, 0.9795], ["O", 0.5523, 0.3274, 0.7343], ["O", 0.6923, 0.3892, 0.2908], ["Zn", 0.61, 0.0557, 0.5083], ["Ga", 0.2664, 0.5167, 0.5072], ["Zn", 0.2294, 0.0699, 0.3127], ["O", 0.9626, 0.0942, 0.652], ["O", 0.7976, 0.8886, 0.6033], ["Zn", 0.4584, 0.8213, 0.4463], ["Ga", 0.2506, 0.0738, 0.881], ["Ga", 0.8354, 0.5495, 0.063], ["O", 0.7254, 0.7333, 0.8126], ["Ga", 0.7628, 0.371, 0.9016], ["Ga", 0.5582, 0.644, 0.2851], ["Zn", 0.5199, 0.6169, 0.5772], ["O", 0.7207, 0.1297, 0.6085], ["O", 0.1129, 0.025, 0.8336], ["O", 0.769, 0.865, 0.0258], ["Zn", 0.2714, 0.3096, 0.7022], ["O", 0.342, 0.1251, 0.7676], ["O", 0.1439, 0.7972, 0.0084], ["O", 0.5313, 0.5395, 0.1804], ["Ga", 0.3459, 0.0879, 0.6098], ["Ga", 0.0712, 0.5143, 0.9177], ["O", 0.008, 0.1947, 0.149], ["O", 0.078, 0.852, 0.5076], ["O", 0.0048, 0.6389, 0.3811], ["Ga", 0.6932, 0.4752, 0.419], ["Ga", 0.7992, 0.8551, 0.875], ["O", 0.5413, 0.5832, 0.7476], ["Ga", 0.7857, 0.1277, 0.9001], ["Ga", 0.0538, 0.3958, 0.6747], ["O", 0.5586, 0.7765, 0.584], ["O", 0.3448, 0.2395, 0.5695], ["O", 0.3124, 0.3795, 0.1051], ["O", 0.9419, 0.7932, 0.8635], ["O", 0.6636, 0.7487, 0.2376], ["O", 0.5416, 0.2751, 0.1743], ["Zn", 0.3843, 0.5502, 0.8251], ["Zn", 0.6206, 0.4158, 0.1314], ["O", 0.0681, 0.3808, 0.2825], ["Zn", 0.9197, 0.8081, 0.5329], ["O", 0.9438, 0.6727, 0.6324], ["Ga", 0.4757, 0.8811, 0.6622], ["Ga", 0.9018, 0.7046, 0.284], ["O", 0.3414, 0.9637, 0.942], ["Zn", 0.7088, 0.7539, 0.6474], ["Zn", 0.8822, 0.6401, 0.8002], ["Zn", 0.4878, 0.3622, 0.5735], ["O", 0.7, 0.6178, 0.0187], ["Ga", 0.9735, 0.287, 0.0319], ["O", 0.3391, 0.3765, 0.8345], ["O", 0.2783, 0.2381, 0.2814], ["Ga", 0.4908, 0.3416, 0.8919], ["Ga", 0.5883, 0.2816, 0.3195], ["O", 0.3042, 0.6345, 0.1219], ["Ga", 0.2509, 0.6896, 0.9873], ["Zn", 0.0669, 0.0728, 0.5294], ["Ga", 0.825, 0.0243, 0.6636], ["O", 0.7324, 0.5977, 0.6053], ["O", 0.9689, 0.7917, 0.1795], ["O", 0.2042, 0.9924, 0.1684], ["O", 0.6312, 0.1169, 0.8439], ["Ga", 0.4393, 0.8384, 0.9182], ["O", 0.8292, 0.7872, 0.3938], ["Zn", 0.4066, 0.5112, 0.0827], ["O", 0.3679, 0.7096, 0.8862], ["Ga", 0.6303, 0.5942, 0.8783], ["O", 0.3696, 0.0705, 0.4086], ["O", 0.6295, 0.1403, 0.3672], ["O", 0.1079, 0.268, 0.7444], ["O", 0.8451, 0.493, 0.4279], ["O", 0.1641, 0.7935, 0.7353], ["Zn", 0.5913, 0.1668, 0.0577], ["O", 0.4582, 0.075, 0.1616], ["O", 0.7813, 0.9812, 0.2505], ["O", 0.7494, 0.1089, 0.0496], ["Ga", 0.8745, 0.551, 0.5662], ["O", 0.0904, 0.1035, 0.381], ["O", 0.8222, 0.9981, 0.8179], ["Ga", 0.3566, 0.2283, 0.4118], ["Zn", 0.4772, 0.075, 0.8534], ["Zn", 0.6616, 0.4714, 0.6839], ["O", 0.671, 0.375, 0.5438], ["O", 0.863, 0.573, 0.2096], ["Zn", 0.384, 0.2305, 0.1384], ["Zn", 0.9621, 0.485, 0.3172], ["O", 0.7548, 0.5032, 0.8234], ["O", 0.085, 0.377, 0.98], ["O", 0.1946, 0.6509, 0.541]]}, "structure_after_r2scan": {"lattice_angstrom": [[11.914, 0.02, 0.22], [0.02, 11.996, -0.018], [0.22, -0.018, 11.818]], "sites_fractional": [["Zn", 0.7947, 0.1147, 0.3335], ["O", 0.9833, 0.9772, 0.0643], ["O", 0.3514, 0.8474, 0.5736], ["Zn", 0.1199, 0.8488, 0.1776], ["Ga", 0.6547, 0.2102, 0.7285], ["O", 0.2035, 0.0248, 0.6014], ["O", 0.8508, 0.3926, 0.0259], ["O", 0.952, 0.5991, 0.9741], ["O", 0.4271, 0.7266, 0.3225], ["O", 0.4469, 0.2101, 0.9685], ["Zn", 0.3676, 0.9605, 0.1049], ["O", 0.2761, 0.5235, 0.3494], ["Zn", 0.6392, 0.7711, 0.0794], ["Ga", 0.8331, 0.9851, 0.1039], ["Ga", 0.7116, 0.8607, 0.3308], ["O", 0.4023, 0.5056, 0.5867], ["Zn", 0.8343, 0.3218, 0.5098], ["Zn", 0.0862, 0.87, 0.861], ["Zn", 0.2416, 0.3269, 0.9697], ["O", 0.4871, 0.0314, 0.6131], ["Zn", 0.0252, 0.2317, 0.3173], ["Zn", 0.2267, 0.3964, 0.2483], ["O", 0.8816, 0.2142, 0.405], ["O", 0.4936, 0.8366, 0.0584], ["Zn", 0.1083, 0.6551, 0.6893], ["Ga", 0.1998, 0.8712, 0.6088], ["O", 0.4958, 0.5004, 0.9352], ["Ga", 0.0917, 0.0811, 0.0929], ["Zn", 0.5087, 0.0396, 0.3037], ["O", 0.7871, 0.2578, 0.7962], ["Ga", 0.3007, 0.6572, 0.2708], ["O", 0.2133, 0.5672, 0.905], ["O", 0.1873, 0.4154, 0.5917], ["O", 0.5834, 0.9254, 0.3978], ["O", 0.9223, 0.4182, 0.6055], ["Ga", 0.0262, 0.1441, 0.7874], ["O", 0.0368, 0.5239, 0.7685], ["Zn", 0.973, 0.7585, 0.0259], ["O", 0.1972, 0.1623, 0.0028], ["O", 0.9395, 0.1808, 0.918], ["O", 0.5178, 0.9073, 0.8025], ["Ga", 0.1155, 0.7191, 0.4316], ["O", 0.5871, 0.5865, 0.4228], ["O", 0.1892, 0.7604, 0.3009], ["O", 0.4776, 0.324, 0.4196], ["O", 0.6331, 0.3393, 0.9767], ["O", 0.5482, 0.3197, 0.7349], ["O", 0.6898, 0.3924, 0.2853], ["Zn", 0.6091, 0.0579, 0.5081], ["Ga", 0.2711, 0.5174, 0.5086], ["Zn", 0.2358, 0.0704, 0.3133], ["O", 0.9618, 0.0913, 0.654], ["O", 0.7948, 0.8899, 0.6064], ["Zn", 0.4567, 0.8236, 0.4443], ["Ga", 0.2478, 0.0705, 0.8864], ["Ga", 0.8313, 0.549, 0.0621], ["O", 0.7246, 0.7323, 0.8117], ["Ga", 0.7635, 0.3716, 0.8988], ["Ga", 0.5549, 0.6434, 0.2843], ["Zn", 0.5175, 0.6188, 0.5788], ["O", 0.7157, 0.1234, 0.6123], ["O", 0.1116, 0.0259, 0.8359], ["O", 0.769, 0.8642, 0.0286], ["Zn", 0.2692, 0.3139, 0.7036], ["O", 0.3404, 0.1217, 0.7717], ["O", 0.1424, 0.7976, 0.0084], ["O", 0.5263, 0.54, 0.1796], ["Ga", 0.342, 0.0879, 0.6139], ["Ga", 0.0728, 0.513, 0.919], ["O", 0.0004, 0.1959, 0.1514], ["O", 0.0785, 0.8519, 0.5086], ["O", 0.9913, 0.633, 0.4011], ["Ga", 0.6918, 0.478, 0.4159], ["Ga", 0.7986, 0.8524, 0.8751], ["O", 0.5531, 0.5798, 0.7407], ["Ga", 0.7854, 0.1275, 0.9022], ["Ga", 0.0538, 0.3982, 0.6725], ["O", 0.5583, 0.7762, 0.5818], ["O", 0.3405, 0.2367, 0.5728], ["O", 0.3138, 0.3814, 0.1047], ["O", 0.9412, 0.7907, 0.8656], ["O", 0.6634, 0.7472, 0.2392], ["O", 0.5408, 0.2728, 0.1769], ["Zn", 0.3853, 0.5487, 0.8195], ["Zn", 0.6145, 0.4143, 0.1295], ["O", 0.0723, 0.3803, 0.2873], ["Zn", 0.9196, 0.8124, 0.5384], ["O", 0.9507, 0.6761, 0.6342], ["Ga", 0.4752, 0.8825, 0.6604], ["Ga", 0.8995, 0.7006, 0.2903], ["O", 0.3407, 0.9619, 0.9441], ["Zn", 0.7074, 0.752, 0.6439], ["Zn", 0.8863, 0.6386, 0.7943], ["Zn", 0.4926, 0.3649, 0.5801], ["O", 0.6987, 0.6167, 0.0179], ["Ga", 0.971, 0.2859, 0.0312], ["O", 0.3375, 0.3772, 0.8349], ["O", 0.2816, 0.2406, 0.2856], ["Ga", 0.4885, 0.3417, 0.8901], ["Ga", 0.5906, 0.2818, 0.3204], ["O", 0.3022, 0.6366, 0.1182], ["Ga", 0.2506, 0.6913, 0.983], ["Zn", 0.0659, 0.0708, 0.5276], ["Ga", 0.8226, 0.0246, 0.6658], ["O", 0.7478, 0.6051, 0.5856], ["O", 0.9712, 0.7836, 0.1844], ["O", 0.2021, 0.9914, 0.1711], ["O", 0.6301, 0.1187, 0.8531], ["Ga", 0.441, 0.838, 0.9168], ["O", 0.8259, 0.7866, 0.3988], ["Zn", 0.4055, 0.5142, 0.0789], ["O", 0.3721, 0.7099, 0.881], ["Ga", 0.6326, 0.5933, 0.8757], ["O", 0.3722, 0.0722, 0.4055], ["O", 0.6319, 0.1415, 0.3664], ["O", 0.1041, 0.2697, 0.742], ["O", 0.8448, 0.4763, 0.4197], ["O", 0.1651, 0.7953, 0.7377], ["Zn", 0.5884, 0.1651, 0.0548], ["O", 0.4612, 0.0722, 0.1585], ["O", 0.7839, 0.9788, 0.2547], ["O", 0.7482, 0.1086, 0.0537], ["Ga", 0.8941, 0.5643, 0.5402], ["O", 0.091, 0.0997, 0.3774], ["O", 0.821, 0.9965, 0.8211], ["Ga", 0.3588, 0.2289, 0.4156], ["Zn", 0.4758, 0.0748, 0.8532], ["Zn", 0.6823, 0.4819, 0.673], ["O", 0.6711, 0.38, 0.5435], ["O", 0.8605, 0.5733, 0.21], ["Zn", 0.3846, 0.2318, 0.1392], ["Zn", 0.954, 0.4741, 0.2965], ["O", 0.7597, 0.5034, 0.8191], ["O", 0.0848, 0.3775, 0.9839], ["O", 0.1955, 0.6498, 0.5416]]}, "run_times": ["r²SCAN and HSE06 on the channel in our DFT code, 2 runs (3 to 12 atoms): 8 to 30 s each on 16 vCPUs (AMD EPYC, Intel Xeon).", "melt, quench and vibrations of the glass with PET-MAD, 6 runs (135 atoms): 3,164 to 4,138 s each on 4 vCPUs (AMD EPYC).", "r²SCAN relaxation of the glass in our DFT code, 6 runs (135 atoms): 243 to 547 s each on 16 vCPUs (AMD EPYC, Intel Xeon).", "levels of the glass in our DFT code, once with HSE06 and twice with dielectric-dependent PBE0, 6 runs (135 atoms): 527 to 1,126 s each on 16 vCPUs (AMD EPYC, Intel Xeon).", "melt and quench of the film with PET-MAD, 16 runs (156 atoms): 2,494 to 3,147 s each on 4 vCPUs (AMD EPYC, Intel Xeon).", "relaxation of the sheet on the film with PET-MAD and D3, 16 runs (192 atoms): 494 to 1,355 s each on 4 vCPUs (AMD EPYC, Intel Xeon).", "r²SCAN+rVV10 relaxation of the stack in our DFT code, 16 runs (192 atoms): 72 to 145 s each on 16 vCPUs (AMD EPYC, Intel Xeon)."]}